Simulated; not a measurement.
{"formula": "Fe4Al3B2", "space_group": "P4/mmm", "property": "plasma frequency and Fermi velocity", "method": {"name": "r²SCAN", "program": "The DFT code and BoltzTraP2 26.3.1", "known_error": "In our tests on 28 metals, its plasma frequencies missed the measured ones by 13% in the median and were mostly too high, most of all in the magnets Fe and FeSn, at 1.7 and 2.6 times the measured."}, "notes": ["BoltzTraP2 interpolated the bands from 405 irreducible k-points. The sums over the Fermi surface are at 300 K, without spin–orbit coupling. The plasma frequency is Drude's, unscreened. All electrons are taken to have one mean free path λ, which isn't calculated. Correlations that make electrons heavier are left out.", "These are the figures of the magnetic order that is given, and can change much with that order.", "The remaining notes are on the crystal's structure and ground state.", "r²SCAN puts the magnetic metals Cr, Fe and Co too low in energy beside many of their compounds, so one that has been made can seem unstable, most of all where that element is among its competing phases.", "r²SCAN can give a metal moments that are too large, or that the real one lacks, and can choose the wrong order."], "structure": {"cell": {"a": 8.059, "c": 2.789}, "sites": [["Fe", "4j", 0.3222, 0.3222, 0], ["Fe", "4l", 0.2608, 0, 0], ["Al", "1b", 0, 0, 0.5], ["Al", "1d", 0.5, 0.5, 0.5], ["Al", "4o", 0.1588, 0.5, 0.5], ["B", "4k", 0.1976, 0.1976, 0.5]], "relaxed_in": "r²SCAN", "starting_structure": "a guess, made by putting other elements into another crystal's structure, and relaxing or resizing it with learned potentials"}, "values": {"plasma_frequency_eV": 1.88, "rms_fermi_velocity_1e5_m_per_s": 2.1, "resistivity_times_mean_free_path_1e-16_ohm_m2": 33.0, "lowest_plasma_frequency_eV": 1.85, "highest_plasma_frequency_eV": 1.9, "resistivity_times_mean_free_path_along_best_axis_1e-16_ohm_m2": 29.4, "resistivity_times_mean_free_path_along_worst_axis_1e-16_ohm_m2": 43.4}, "ground_state": {"method": "r²SCAN", "program": "dft", "energy_above_hull_meV_per_atom": 43, "magnetic_order": "antiferromagnetic"}, "notes_on_the_results": {"notes": ["The plasma frequency is 1.90 eV in the ab plane and 1.85 along c, with a root mean square of 1.88. On their own k-mesh, these sums have 0.31 states per eV and atom at the Fermi level.", "The resistivity times λ is 29.4 × 10⁻¹⁶ Ω m² in the ab plane and 43.4 along c, with a harmonic mean of 33.0."]}, "run_times": {"this_property": ["r²SCAN single point with band energies, 11 runs (36 atoms, 320 k-points, spin-polarised): from 35 s (bands at 33 k-points) to 2.0 min (bands at 203 k-points) on 16 vCPUs (AMD EPYC), summing to 15 min.", "BoltzTraP2, band interpolation and Boltzmann transport, 4 runs (36 atoms, 28 bands): from 5 s (33 irreducible k-points) to 6 s (405 irreducible k-points) on 4 vCPUs (AMD EPYC), summing to 22 s.", "Together these used 4.1 vCPU-hours."]}}